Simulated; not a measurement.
{"formula": "Y8CoGa2", "space_group": "C2/m", "property": "magnetic moments under pressure", "method": {"name": "r²SCAN, from cells of slightly less and more volume with the shape and atoms relaxed, at 0 K", "program": "dft", "known_error": "In our tests of r²SCAN on three strongly magnetic metals, the net moment's fall with pressure was within 12% of the measured one in two of them, but three times too small in YFe₂, and in 29 crystals whose d ln m/d ln V was 1 or more, another meta-GGA found no magnetic order in half, and typically differed by a factor of two in the rest."}, "notes": ["The remaining notes are on the crystal's structure and ground state.", "r²SCAN puts the magnetic metals Cr, Fe and Co too low in energy beside many of their compounds, so one that has been made can seem unstable, most of all where that element is among its competing phases.", "r²SCAN can give a metal moments that are too large, or that the real one lacks, and can choose the wrong order."], "caution": "The crystal's structure or ground state is in some doubt; see the notes after the results.", "structure": {"cell": {"a": 18.437, "b": 4.967, "c": 6.608, "beta": 103.8}, "sites": [["Y", "4i", 0.0888, 0, 0.4531], ["Y", "4i", 0.1546, 0, 0.9774], ["Y", "4i", 0.2936, 0, 0.6795], ["Y", "4i", 0.4756, 0, 0.2105], ["Co", "2a", 0, 0, 0], ["Ga", "4i", 0.3138, 0, 0.2488]], "relaxed_in": "r²SCAN", "starting_structure": "a calculated one from the Alexandria database"}, "values": {"log_moment_slope_with_log_volume": 1.63, "hydrostatic_bulk_modulus_GPa": 50.6}, "ground_state": {"method": "r²SCAN", "program": "dft", "energy_above_hull_meV_per_atom": 73, "magnetic_order": "antiferromagnetic", "kind_of_order_is_decided_in_this_method": false}, "notes_on_the_results": {"notes": ["With 2% less and more volume (steps of 0.02 in ln V), and the shape and atoms relaxed, in the same magnetic order, the pressure changes by +1.04 and −0.98 GPa, which is a bulk modulus of 50.6 GPa. Each 1% of volume changes a by 0.37%, b by 0.29% and c by 0.30%, and the angles too.", "The integral of the spin density's size, which is 0.31 μB per atom, changes by −3.23% when squeezed and by +3.30% when stretched, so d ln m/d ln V is 1.63.", "The remaining notes are on the crystal's structure and ground state.", "The magnetic order is undecided, since the lowest states are too close to rank with confidence."]}, "run_times": {"this_property": ["r²SCAN relaxation in a fixed cell, 9 runs (22 atoms, 168 k-points, spin-polarised): from 87 s (3 steps) to 4.5 min (5 steps) on 16 vCPUs (Intel Xeon), summing to 25 min."]}}